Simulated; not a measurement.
{"material": "amorphous Sb₂₈Si₂₇Se₃₅Te₁₀", "family": "infrared chalcogenide glasses", "design": {"base": "Se", "second": "Sb", "second_percent": 28, "third": "Te", "third_percent": 10, "fourth": "Si", "fourth_percent": 27}, "nominal_atomic_percent": {"Sb": 28.0, "Se": 35.0, "Si": 27.0, "Te": 10.0}, "method": "One cell of this glass, which learned potentials quenched from the melt and DFT then relaxed. One cell's values scatter about the glass's. The melts were cooled under a load, which was chosen to bring six trial glasses near their measured densities. So fast a quench leaves more disorder than a real glass has, and the composition may really crystallise or unmix. VASP then calculated the cells in r²SCAN+rVV10 at one k-point, without spin. A cell counts as relaxed if no force is over 0.15 eV/Å. A learned potential proposes how the ions follow a strain or a field, and directions in which it slides are pinned. That can leave one cell's modulus a fifth too high. The moduli are Voigt's averages, an upper bound. Neighbours are counted within 0.4 Å of the sum of their covalent radii but not across four-membered rings, and their means are over the atoms. The mean bond length averages each kind of bond's median. The formation energy is from the elements' crystals and molecules, whose runs had their own cutoff and k-meshes, with no correction. The electrons' responses are plain r²SCAN's. The spectrum is of independent electrons on a finer mesh, with the empty bands raised by HSE06's shift. Tauc's line is fitted where α is 100,000 to 400,000 per cm. The index is at 1550 nm, from that spectrum alone. The index leaves out the defects' absorption, below the Tauc gap or under 0.25 eV in r²SCAN. A nearly gapless cell's index can be a fifth from the others'.", "check_against_measurements": {"summary": "Against measurements on chalcogenide films and glasses, this method's mean error, and its root-mean-square error in a change, were: density 3% low and 4% (32 cases, and 1 with no value); Young's modulus 14% low and 20% (32 cases); index 7% high and 11% (18 cases); dielectric constant κ 4% high and 24% (8 cases, and 2 with no value); Tauc gap 22% low and 29% (27 cases). Over amorphous materials of all sorts, they were 1% high and 2% for 50 bond lengths, and 1% high and 13% for 53 coordination numbers. Between like materials the Tauc gap did no better than predicting no change. There were too few cases to judge dielectric constant κ. No formation energy or thermal conductivity was compared.", "properties": {"density": {"bar": "met", "least_change_taken_as_resolved": "10%"}, "Young's modulus": {"bar": "missed, with an error in a change of 20%, against a bar of 13% and 44% for predicting no change", "least_change_taken_as_resolved": "22%"}, "refractive index": {"bar": "missed, with an error in a change of 11%, against a bar of 3.5% and 22% for predicting no change", "least_change_taken_as_resolved": "13%"}, "mean bond length": {"bar": "missed, with an error in a change of 2.7% among films, against a bar of 2% and 22% for predicting no change", "least_change_taken_as_resolved": "4%"}, "mean coordination number": {"bar": "missed, with an error in a change of 13% (15% among films), against a bar of 10% and 69% for predicting no change", "least_change_taken_as_resolved": "17%"}}, "failed": {"Tauc gap, between like materials": "an error in a change of 29%, against a bar of 9% and 24% for predicting no change"}}, "doubts": ["Its gap in r²SCAN is under 0.25 eV on the spectrum's finer mesh, and defect levels often inflate such a cell's ε∞, which here is 12.8."], "atoms_in_the_cell": {"Sb": 28, "Se": 35, "Si": 27, "Te": 10}, "density_g_per_cm3": 4.412, "youngs_modulus_gpa": 23.621, "mean_coordination": 2.86, "mean_bond_length_angstrom": 2.536, "formation_energy_ev_per_atom": -0.125, "refractive_index": 3.643, "tauc_gap_ev": 0.698, "bulk_modulus_gpa": 16.889, "shear_modulus_gpa": 9.322, "electronic_dielectric_constant": 12.786, "hse06_gap_between_levels_at_gamma_ev": 0.606, "failures": [], "structure_from_the_learned_potential": {"cubic_cell_side_angstrom": 14.56, "positions_angstrom": {"Sb": [[9.553, 5.286, 0.829], [0.774, 7.793, 11.799], [13.541, 6.64, 13.752], [12.624, 14.051, 14.074], [10.639, 8.711, 2.561], [14.174, 5.021, 6.547], [2.49, 6.864, 1.509], [0.003, 1.604, 3.868], [7.835, 3.162, 10.788], [11.898, 10.291, 14.318], [1.382, 2.822, 7.275], [3.897, 3.061, 5.829], [10.685, 5.968, 3.387], [3.228, 14.146, 7.484], [13.728, 2.294, 13.982], [3.569, 2.873, 0.783], [2.203, 3.451, 3.518], [2.313, 3.626, 9.872], [7.214, 8.793, 1.426], [0.065, 8.526, 1.063], [12.888, 8.655, 10.583], [1.411, 6.041, 4.569], [8.202, 9.534, 13.376], [13.197, 9.101, 3.808], [1.337, 10.1, 13.492], [3.998, 13.696, 11.693], [12.538, 2.868, 2.062], [13.1, 11.173, 11.846]], "Se": [[6.826, 13.387, 8.673], [7.316, 10.654, 4.475], [8.819, 2.346, 3.722], [0.686, 0.491, 10.938], [11.907, 7.419, 6.519], [13.122, 5.453, 2.511], [9.947, 9.099, 8.863], [9.551, 11.46, 14.412], [4.618, 12.044, 0.558], [10.118, 1.061, 9.07], [8.388, 7.586, 5.614], [3.202, 10.057, 6.738], [6.488, 0.447, 1.298], [6.681, 9.625, 8.215], [0.835, 12.373, 1.783], [1.778, 0.949, 0.276], [10.72, 0.438, 0.987], [5.158, 7.023, 6.009], [5.973, 5.643, 13.524], [9.661, 12.577, 6.808], [6.624, 14.244, 5.067], [8.758, 14.531, 12.485], [7.73, 5.703, 10.077], [8.835, 3.796, 6.852], [3.369, 14.02, 3.452], [14.343, 4.056, 10.54], [6.22, 5.046, 2.741], [9.432, 13.344, 3.202], [11.348, 4.63, 9.165], [12.171, 2.114, 6.297], [13.715, 10.072, 8.404], [12.512, 11.574, 4.389], [0.479, 6.849, 8.146], [13.91, 13.672, 7.688], [3.458, 9.97, 3.076]], "Si": [[4.715, 8.575, 7.642], [3.351, 5.608, 6.302], [9.474, 1.519, 13.979], [11.514, 1.426, 10.849], [13.786, 1.384, 7.778], [7.792, 0.361, 3.202], [9.307, 9.5, 4.674], [10.661, 2.887, 7.856], [2.505, 5.878, 8.503], [13.664, 1.942, 10.074], [6.471, 3.404, 13.064], [10.86, 10.873, 5.837], [4.771, 9.82, 1.155], [3.068, 12.083, 2.25], [7.493, 2.319, 0.354], [4.984, 0.024, 9.373], [9.78, 7.367, 7.374], [7.99, 3.707, 2.105], [8.251, 12.648, 5.006], [3.575, 11.673, 8.296], [7.076, 6.22, 0.918], [5.725, 11.447, 9.213], [11.765, 9.53, 7.49], [1.182, 13.778, 9.077], [10.966, 14.065, 12.004], [1.404, 14.558, 2.352], [9.28, 5.377, 8.465]], "Te": [[10.951, 3.202, 12.659], [3.964, 7.494, 9.769], [4.327, 2.177, 12.608], [5.592, 2.469, 9.042], [1.642, 4.778, 14.382], [1.889, 11.603, 10.196], [5.691, 11.416, 11.738], [10.804, 12.09, 10.525], [10.852, 7.901, 13.257], [3.695, 8.442, 13.873]]}}, "structure_relaxed_by_dft": {"cubic_cell_side_angstrom": 14.564, "positions_angstrom": {"Sb": [[9.702, 5.348, 0.929], [0.817, 7.711, 11.763], [13.412, 6.436, 13.465], [12.55, 13.956, 14.165], [10.841, 8.782, 2.643], [14.244, 4.868, 6.573], [2.519, 6.61, 1.432], [14.551, 1.503, 3.979], [7.77, 3.097, 10.804], [11.935, 10.018, 14.306], [1.422, 2.589, 7.139], [4.363, 3.219, 5.316], [10.861, 6.03, 3.497], [3.06, 14.161, 7.38], [13.945, 2.148, 14.177], [3.511, 3.149, 0.842], [2.216, 3.493, 3.52], [2.264, 3.449, 9.804], [7.306, 8.858, 1.423], [14.42, 8.118, 1.045], [13.014, 8.647, 10.514], [1.462, 6.057, 4.672], [8.209, 9.646, 13.351], [13.397, 9.583, 3.705], [1.231, 9.852, 13.697], [3.784, 13.683, 11.587], [12.677, 2.832, 2.198], [13.14, 11.123, 11.9]], "Se": [[6.713, 13.473, 8.642], [7.369, 10.642, 4.492], [8.866, 2.376, 3.732], [0.462, 0.409, 10.954], [11.991, 7.41, 6.576], [13.279, 5.42, 2.561], [10.005, 9.175, 8.806], [9.691, 11.449, 14.401], [4.657, 12.003, 0.58], [10.044, 1.046, 9.097], [8.469, 7.601, 5.613], [3.162, 10.0, 6.79], [6.383, 0.605, 1.375], [6.663, 9.679, 8.257], [0.813, 12.356, 1.822], [1.735, 0.984, 0.318], [10.698, 0.507, 1.025], [5.207, 7.043, 6.014], [6.119, 5.712, 13.508], [9.61, 12.616, 6.862], [6.59, 14.284, 5.116], [8.748, 14.482, 12.553], [7.767, 5.644, 10.161], [8.74, 3.83, 6.884], [3.392, 14.033, 3.4], [14.328, 4.055, 10.589], [6.299, 5.149, 2.725], [9.364, 13.393, 3.199], [11.347, 4.594, 9.138], [12.039, 2.074, 6.276], [13.78, 10.146, 8.384], [12.361, 11.929, 4.376], [0.618, 6.738, 8.131], [13.732, 13.695, 7.683], [3.481, 9.976, 3.118]], "Si": [[4.73, 8.541, 7.676], [3.494, 5.479, 6.241], [9.444, 1.539, 13.995], [11.406, 1.498, 10.894], [13.694, 1.449, 7.793], [7.741, 0.428, 3.243], [9.397, 9.541, 4.713], [10.578, 2.87, 7.841], [2.626, 5.708, 8.462], [13.542, 1.989, 10.084], [6.486, 3.444, 13.116], [10.912, 10.999, 5.844], [4.824, 9.797, 1.218], [3.068, 12.065, 2.246], [7.503, 2.378, 0.406], [4.823, 0.093, 9.258], [9.852, 7.377, 7.399], [8.057, 3.777, 2.14], [8.229, 12.682, 5.034], [3.512, 11.699, 8.251], [7.211, 6.302, 0.922], [5.666, 11.501, 9.196], [11.851, 9.569, 7.421], [1.007, 13.802, 9.029], [10.977, 14.092, 12.037], [1.374, 14.537, 2.396], [9.277, 5.388, 8.49]], "Te": [[10.74, 3.276, 12.624], [4.045, 7.353, 9.774], [4.412, 2.096, 12.728], [5.482, 2.529, 9.0], [1.544, 4.747, 14.139], [1.875, 11.71, 10.242], [5.566, 11.507, 11.729], [10.914, 12.118, 10.528], [10.61, 7.853, 13.047], [3.682, 8.395, 13.947]]}}, "run_times": ["melt and quench on a learned NEP in LAMMPS, and an anneal on PET-MAD-S 1.6, 6 runs (100 atoms): 1,119 to 1,245 s each on 4 vCPUs (AMD EPYC).", "r²SCAN+rVV10 relaxation in VASP, 6 runs (100 atoms): 448 to 932 s each on 16 vCPUs (AMD EPYC, Intel Xeon).", "r²SCAN response to a field in VASP, with no result, 2 runs: 104 to 108 s each on 16 vCPUs (AMD EPYC).", "r²SCAN+rVV10 elastic constants in VASP, 6 runs (100 atoms): 775 to 1,178 s each on 16 vCPUs (AMD EPYC, Intel Xeon).", "HSE06 levels in VASP, 4 runs (100 atoms): 145 to 199 s each on 16 vCPUs (AMD EPYC, Intel Xeon).", "r²SCAN optical spectrum in VASP, 4 runs (100 atoms): 341 to 1,039 s each on 16 vCPUs (AMD EPYC, Intel Xeon).", "r²SCAN response to a field in VASP, 2 runs (100 atoms): 3,181 to 6,173 s each on 16 vCPUs (AMD EPYC).", "r²SCAN+rVV10 force constants in VASP, 2 runs (100 atoms): 442 to 639 s each on 16 vCPUs (AMD EPYC, Intel Xeon)."]}